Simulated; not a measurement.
{"what": "The least recoil energy that knocks H₃O off a surface, as in sputtering and in the ion step of plasma atomic layer etching", "surface": "α-cristobalite SiO₂(101) with 4.9 single silanols per nm², then modified (added HCl: 4 in the cell, or 2.5 per nm²)", "kick": "It's given to the group H₃O, led by its O, along the outward normal. All its atoms get the same velocity, whereas a real collision usually hits one. Of a recoil of the O alone, only 84% would be the motion of the group as a whole, so its threshold could be quite different.", "series": "Other records change the material, its ending, the modifier, its coverage, the kicked atoms or the angle.", "method": "Born–Oppenheimer molecular dynamics in plane-wave PAW DFT, with r²SCAN in VASP, a cutoff of 400 eV and no dipole correction. So these trajectories have PREC = Accurate, a tolerance of 2e-6 eV for the electrons, and steps at most two thirds as long. The cell has Γ alone, Gaussian smearing of 0.08 eV, whose free energy it follows, and the PAW files Cl, H, O and Si.", "search": "The kicked atoms are given one common velocity, and the rest start still, at 0 K. Velocity Verlet moves them on VASP's forces, with no thermostat and a time step that keeps each move under about 0.1 Å. As bonds stretch, the electrons are solved again from spin-polarised starts, and a lower state is taken. A trial near the threshold then goes back to about where that state became the lower. The energy that it still gains is added to the outward motion of the kicked atoms and their ligands. A trial ends once the leading atom has turned back, or has come clear, with whatever it carries, by 2.5 Å more than the covalent radii's sum and at least 4 Å, or by 0.8 Å less once it's over the whole slab and pulled by under 0.2 eV/Å. One that does neither in 1.6 ps or 1,050 steps, or that nears the slab's next image, counts as not leaving. One that is clear counts as leaving if it has energy to spare. That is its kinetic energy along the normal, less the binding that remains and the numerical drift of the total energy, of which a hot molecule, or one with atoms that weren't kicked, is charged only its rise's share. The binding comes from the slab and the fragment calculated apart, each neutral and as it stands. Kicks are tried until one that takes it off and one that doesn't lie within 6%. That assumes that a stronger kick never does less, which can fail where the atom runs into others or can take them with it. Where that seemed likely, a weaker kick was tried too.", "limits": "This is one site and one direction, and counts only the first flight. What leaves is taken to be neutral, and the electrons stay in their lowest state that was found. Their total spin is free to change, which a real flight may be too quick for, and would then cost more. There are no vibrations, which would spread the threshold, and no spin–orbit coupling, which would lower it for a heavy open-shell atom. It isn't the ion energy at which sputtering begins, since an ion passes on only part of its energy, and that has to be turned outwards.", "check_against_measurements": "Three thresholds in r²SCAN were checked against electron-beam damage. A threshold's largest part is the energy to free an atom, which was checked by 24 elements' cohesive energies, without zero-point or spin–orbit terms. In r²SCAN those are a mean of 0.36 eV (6%) off, and the differences between elements 0.51 eV (25%), of which 94% have the right sign. The three thresholds meet the marks that were set beforehand, and those differences miss theirs, of 20%. Neither check has a surface of this sort, so it's unchecked.", "slab": "Cl₄H₂₀O₆₄Si₃₂, over 163 Å². The slab was cut from the bulk crystal, with two sheets of tetrahedra. Its lowest layers are held at the bulk's places, and their cut bonds are capped with H. Its top was annealed with the learned potential PET-MAD-S 1.6, and r²SCAN+rVV10 then chose among several forms. The modified layer is the lowest, in r²SCAN+rVV10 in our DFT code, of those that learned potentials proposed after 8,147 trial structures. A plasma leaves a layer that is less ordered, and often thicker. Its lattice is r²SCAN+rVV10's, from our DFT code. Its free atoms were relaxed in r²SCAN in VASP, to a largest force of 0.04 eV/Å.", "threshold_in_r²SCAN": {"eV": 1.62, "between_eV": [1.55, 1.635], "found": "where the spare energy vanishes, by interpolation", "the_O_leaves_just_above_it_as": "OH₂(ClH)"}, "the_kicked_atoms": {"about": "In r²SCAN, before the kick. Bonds are judged by distance, up to 1.25 times the covalent radii's sum, but none is counted between a compound's cations, and only one for an H on a non-metal. Bader's charges scatter by about 0.1 e between like atoms.", "kicked_mass_Da": 19.0, "depth_of_the_O_under_the_highest_atom_Å": 0.99, "bonds_to_the_rest_Å": "none", "bonds_within_the_group_Å": {"O–H": [0.99, 1.02, 1.08]}, "nearest_contact": "H–Cl, at 1.75 Å. With no bond by that rule, it may still be held by its charge or by hydrogen bonds.", "Bader_charges_e": {"the_kicked_O": -1.4, "the_whole_group": 0.71}, "the_slab's_gap_on_these_k_points_eV": 5.6}, "frozen_removal_energy": {"about": "The energy to take the kicked atoms far away with every atom frozen, theirs and the slab's, as single points on the r²SCAN structure. The slab and the free atoms are each neutral, and each the lowest that a few starting spins led to. The other methods start from r²SCAN's electronic states, and only rVV10 has long-range dispersion. Nothing relaxes, so it's more than a desorption energy.", "eV": {"r²SCAN": 6.3, "r²SCAN+rVV10": 6.39, "PBEsol": 6.22, "RPBE": 5.6, "HSE06": 6.47}, "the_methods": "agree that it costs energy", "spread_eV": 0.88, "spread_%_of_r²SCAN's": 13.9, "moments_in_r²SCAN_μB": {"free H₃O": 1, "the slab that is left": 1.0}}, "trials_in_r²SCAN": [{"kick_eV": 1.55, "outcome": "OH₂(ClH) comes clear, but would fall back", "after_fs": 318, "steps_calculated": 373, "highest_rise_of_the_group's_centre_Å": 4.67, "kinetic_energy_along_the_normal_eV": 0.06, "binding_that_remains_eV": 0.1, "spare_eV": -0.04, "drift_of_the_total_energy_%_of_the_kick": 0.4}, {"kick_eV": 1.635, "outcome": "OH₂(ClH) leaves", "after_fs": 296, "steps_calculated": 353, "highest_rise_of_the_group's_centre_Å": 4.96, "kinetic_energy_along_the_normal_eV": 0.11, "binding_that_remains_eV": 0.1, "spare_eV": 0.01, "drift_of_the_total_energy_%_of_the_kick": 0.3}], "the_slowest_flight_that_left": {"about": "In r²SCAN, after the kick of 1.635 eV. The rise, the kinetic energy and the pull are along the normal, for the centre of mass of the kicked atoms with any ligands that hung on them, less any that have broken away. Their moment is that within the PAW spheres, which hold only part of it.", "columns": ["fs", "rise_Å", "kinetic_energy_eV", "the_cell's_potential_energy_eV", "pull_back_eV_per_Å", "moment_μB"], "rows": [[13.0, 0.52, 1.43, 0.16, 0.54, 0.0], [27.0, 1.03, 1.18, 0.28, 0.48, 0.0], [42.01, 1.51, 0.92, 0.46, 0.56, 0.0], [59.33, 2.01, 0.75, 0.58, 0.53, 0.0], [79.27, 2.51, 0.53, 0.73, 0.87, 0.0], [102.71, 3.01, 0.41, 0.78, -0.69, 0.0], [129.49, 3.5, 0.25, 0.85, -1.01, 0.0], [164.31, 4.01, 0.15, 0.96, 1.36, 0.0], [212.92, 4.5, 0.09, 1.02, -0.72, 0.0]], "as_OH₂(ClH)_comes_clear": {"angle_from_the_normal_deg": 44, "kinetic_energy_of_its_sideways_motion_eV": 0.1, "kinetic_energy_of_its_rotation_and_vibration_eV": 0.2, "kinetic_energy_of_the_slab_eV": 0.09, "largest_move_of_an_atom_of_the_slab_Å": 0.63}}, "tests_of_the_method": {"The frozen removal energy in r²SCAN on a shifted 2×2 mesh": {"eV": 6.3, "difference_eV": 0.0, "difference_%": 0.0}}, "structure": {"about": "In Å, with atoms counted from 0.", "cell": [[12.857, 0.0, 0.0], [-2.052, 12.692, 0.0], [0.0, 0.0, 25.4]], "symbols": ["O", "O", "O", "O", "Si", "Si", "Si", "Si", "O", "O", "O", "O", "Si", "Si", "Si", "Si", "O", "O", "O", "O", "O", "O", "O", "O", "Si", "Si", "Si", "Si", "O", "O", "O", "O", "H", "H", "H", "H", "H", "H", "H", "H", "Si", "Si", "Si", "Si", "O", "O", "O", "O", "O", "O", "O", "O", "O", "O", "O", "O", "O", "O", "O", "O", "Si", "Si", "Si", "Si", "O", "O", "O", "O", "Si", "Si", "Si", "Si", "O", "O", "O", "O", "O", "O", "O", "O", "Si", "Si", "Si", "Si", "O", "O", "O", "O", "Si", "Si", "Si", "Si", "O", "O", "O", "O", "O", "O", "O", "O", "O", "O", "O", "O", "Cl", "H", "H", "H", "H", "H", "Cl", "Cl", "Cl", "H", "H", "H", "H", "H", "H", "H"], "positions": [[7.535, 10.621, 3.332], [5.86, 1.102, 3.332], [11.262, 7.448, 3.332], [2.133, 4.275, 3.332], [8.264, 12.061, 3.355], [6.589, 2.542, 3.355], [-0.866, 8.888, 3.355], [2.862, 5.715, 3.355], [9.266, 0.518, 3.774], [5.539, 3.691, 3.774], [10.942, 10.037, 3.774], [1.812, 6.864, 3.774], [3.929, 9.813, 3.843], [2.254, 0.294, 3.843], [7.656, 6.64, 3.843], [11.383, 3.467, 3.843], [5.402, 9.162, 3.898], [1.675, 12.335, 3.898], [9.129, 5.989, 3.898], [0.0, 2.816, 3.898], [4.058, 11.358, 4.29], [2.383, 1.84, 4.29], [7.785, 8.186, 4.29], [11.512, 5.013, 4.29], [6.907, 9.536, 4.345], [5.232, 0.017, 4.345], [10.634, 6.363, 4.345], [1.505, 3.19, 4.345], [9.48, 12.096, 4.414], [7.806, 2.577, 4.414], [0.351, 8.923, 4.414], [4.078, 5.75, 4.414], [8.755, 12.333, 2.0], [7.08, 2.814, 2.0], [-0.375, 9.16, 2.0], [3.353, 5.987, 2.0], [3.405, 9.703, 2.474], [1.73, 0.184, 2.474], [7.132, 6.53, 2.474], [10.859, 3.357, 2.474], [9.107, 1.72, 4.853], [5.383, 4.894, 4.852], [10.775, 11.235, 4.845], [1.644, 8.062, 4.852], [2.949, 9.017, 4.86], [-0.777, 12.189, 4.861], [6.676, 5.856, 4.855], [10.409, 2.672, 4.856], [6.896, 10.15, 5.85], [5.233, 0.613, 5.849], [10.672, 7.032, 5.808], [1.505, 3.773, 5.856], [8.948, 1.159, 6.361], [5.268, 4.324, 6.362], [10.55, 10.633, 6.323], [1.442, 7.477, 6.345], [5.555, 8.527, 7.396], [1.886, 11.677, 7.459], [9.402, 5.279, 7.248], [0.253, 2.142, 7.513], [6.376, 9.921, 7.36], [4.691, 0.411, 7.351], [10.094, 6.739, 7.279], [0.979, 3.577, 7.368], [5.375, 11.105, 7.823], [3.684, 1.604, 7.743], [9.013, 7.866, 7.683], [-0.053, 4.752, 7.75], [9.542, 1.332, 7.861], [5.832, 4.52, 7.871], [11.146, 10.763, 7.818], [2.005, 7.627, 7.854], [10.996, 0.652, 7.996], [7.311, 3.92, 8.074], [-0.227, 10.12, 7.855], [3.481, 6.973, 7.948], [2.167, 9.189, 8.252], [-1.552, 12.308, 8.248], [5.906, 6.086, 8.273], [9.692, 2.882, 8.276], [4.975, 7.39, 8.375], [1.25, 10.506, 8.365], [8.857, 4.261, 8.387], [12.513, 0.974, 8.453], [7.593, 9.916, 8.416], [5.924, 0.493, 8.395], [11.294, 6.814, 8.35], [2.222, 3.665, 8.404], [5.169, 12.338, 8.842], [3.518, 2.802, 8.819], [8.88, 9.013, 8.824], [-0.301, 5.935, 8.839], [8.525, 0.586, 8.872], [4.827, 3.737, 8.854], [10.175, 9.982, 8.835], [1.018, 6.875, 8.878], [2.991, 13.485, 11.701], [-1.347, 13.329, 12.493], [9.029, 4.943, 9.852], [-0.248, 1.33, 10.037], [4.79, 11.871, 10.367], [3.333, 2.155, 10.306], [8.695, 8.385, 10.296], [-0.749, 5.357, 10.277], [1.115, 12.358, 13.48], [2.39, 14.012, 11.075], [-1.602, 13.12, 11.563], [2.66, 2.598, 10.897], [2.326, 13.004, 12.396], [3.558, 12.833, 11.215], [1.097, 3.442, 11.84], [4.989, 8.075, 10.292], [1.181, 11.092, 10.304], [8.541, 7.439, 10.4], [-1.232, 14.342, 12.473], [-0.408, 12.898, 12.798], [0.023, 2.205, 10.388], [9.926, 5.004, 10.222], [-0.143, 4.829, 10.838], [5.27, 11.156, 10.8]], "held_atoms": [0, 1, 2, 3, 4, 5, 6, 7, 8, 9, 10, 11, 12, 13, 14, 15, 16, 17, 18, 19, 20, 21, 22, 23, 24, 25, 26, 27, 28, 29, 30, 31, 32, 33, 34, 35, 36, 37, 38, 39], "kicked_atoms": [97, 106, 114, 115], "direction_of_the_kick": [0, 0, 1], "moves_of_over_0.2_Å_by_the_end_of_the_trial_at_1.635_eV": {"O 59": [0.02, -0.08, -0.2], "O 72": [-0.02, -0.05, -0.3], "O 96": [-0.18, 0.06, 0.26], "O 97": [3.27, 1.26, 5.0], "O 99": [-0.5, 0.26, -0.27], "Cl 104": [-0.57, 0.43, 1.84], "H 105": [-0.48, 0.35, -0.13], "H 106": [3.05, 2.31, 6.03], "H 107": [-0.46, -0.08, 0.23], "H 108": [0.01, 0.1, 0.28], "H 109": [-0.15, 0.06, 0.33], "Cl 110": [-0.09, -0.63, 0.03], "H 114": [4.07, 0.47, 4.78], "H 115": [1.52, 0.75, 3.46], "H 116": [-0.11, -0.31, 0.03], "H 118": [-0.02, -0.22, -0.12], "H 119": [0.22, 0.06, 0.07]}}, "notes_on_the_results": {"doubts": ["The H₃O is an ion on the surface, by its Bader charge, and what leaves is taken to be neutral. Unless a proton moves, much of the threshold is the cost of moving an electron."]}, "run_times": ["r²SCAN relaxation in VASP (120 atoms): 1,336 s on 32 vCPUs (Intel Xeon).", "single point in VASP (r²SCAN), 6 runs (115 to 120 atoms): 85 to 1,079 s each on 32 vCPUs (AMD EPYC, Intel Xeon).", "single points of a free atom or molecule in VASP, in several spin states (r²SCAN), 3 runs (4 to 5 atoms): 40 to 324 s each on 16 vCPUs (AMD EPYC, Intel Xeon).", "a leg of a r²SCAN trajectory in VASP, 25 runs (120 atoms): 2,212 to 5,312 s each on 32 vCPUs (AMD EPYC, Intel Xeon).", "single points in VASP (r²SCAN, r²SCAN+rVV10, PBEsol, RPBE), 2 runs (116 to 120 atoms): 131 to 1,685 s each on 32 vCPUs (AMD EPYC, Intel Xeon).", "single points of a free atom or molecule in VASP, in several spin states (r²SCAN, r²SCAN+rVV10, PBEsol, RPBE) (4 atoms): 67 s on 16 vCPUs (AMD EPYC).", "r²SCAN single point in VASP, with Bader's charges by critic2 (120 atoms): 117 s on 32 vCPUs (AMD EPYC).", "single points in VASP (r²SCAN, HSE06), 2 runs (116 to 120 atoms): 480 to 7,851 s each on 32 vCPUs (AMD EPYC, Intel Xeon).", "single points of a free atom or molecule in VASP, in several spin states (r²SCAN, HSE06) (4 atoms): 57 s on 16 vCPUs (AMD EPYC)."]}